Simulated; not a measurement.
{"formula": "ZrCoRuSn", "space_group": "F-43m", "property": "orbital make-up of the electronic states", "method": {"name": "r²SCAN, with Löwdin's projections of the states", "program": "our DFT code", "known_error": "In our tests on 61 crystals, our DFT code and VASP agreed within 0.05 eV on a centre and 1 point on a share nine times in ten, but another choice of orbitals often changes a share by 10 to 60% of itself, and typically moves a centre by 0.1 eV, or by 0.3 for an early metal's d and 0.7 for a metal's p."}, "notes": ["Our DFT code projects the states on free atoms' orbitals, made orthogonal by Löwdin's method, and our own script averages over energy, so counts and shares are approximate.", "A shell's centre is the mean energy of the middle 80% of its filled states, over all its element's atoms, and its marks are the means around their 10% and 90% points. Its count includes its share of the bonds, so a formally empty shell has one too.", "Energies are from the Fermi level, and states are counted down to −12 eV, or −17 for Zr 4d, Sn 5s and Sn 5p. A shell may have gaps between its marks, so its centre is a mean and needn't be a level. Weight in a distant band can pull a mark far out, and the centre too.", "Densities of states are of both spins, and are converged to about 5%, except beside narrow peaks and in dips. Those at the Fermi level are averaged over about 0.1 eV, so beside a steep edge they take in its tail.", "The rest of the states lies in shells that aren't named, such as most elements' outer s, or in no orbital, as between the atoms. Most metals' empty p shells aren't projected on, so their neighbours' counts and shares take in part of that weight.", "These states are calculated without spin–orbit coupling, which would split Sn 5p.", "The remaining notes are on the crystal's structure and ground state.", "r²SCAN puts the magnetic metals Cr, Fe and Co too low in energy beside many of their compounds, so one that has been made can seem unstable, most of all where that element is among its competing phases.", "r²SCAN can give a metal moments that are too large, or that the real one lacks, and can choose the wrong order."], "values": {"filled_shells": {"Zr 4d": {"electrons_per_atom": 3.1, "centre_eV": -2.72, "lower_mark_eV": -5.8, "upper_mark_eV": -1.0}, "Co 3d": {"electrons_per_atom": 7.9, "centre_eV": -2.2, "lower_mark_eV": -3.7, "upper_mark_eV": -1.0}, "Ru 4d": {"electrons_per_atom": 7.6, "centre_eV": -2.33, "lower_mark_eV": -4.4, "upper_mark_eV": -1.0}, "Sn 5s": {"electrons_per_atom": 1.3, "centre_eV": -8.72, "lower_mark_eV": -9.6, "upper_mark_eV": -4.9}, "Sn 5p": {"electrons_per_atom": 2.9, "centre_eV": -3.89, "lower_mark_eV": -5.6, "upper_mark_eV": -1.2}}, "states_at_the_fermi_level_per_eV_per_atom": 0.34, "mean_states_per_eV_per_atom_in_ranges_from_the_fermi_level": {"−1.5 to 0 eV": 0.94, "−0.3 to 0 eV": 0.3, "0 to 0.3 eV": 0.37, "0 to 1.5 eV": 0.5}, "shares_at_the_fermi_level_percent": {"Ru 4d": 29, "Zr 4d": 24, "Co 3d": 22, "Sn 5p": 15, "Sn 5s": 1, "the rest": 8}, "states_at_the_fermi_level_per_eV_per_atom_of_its_element": {"Zr 4d": 0.33, "Co 3d": 0.3, "Ru 4d": 0.4, "Sn 5s": 0.016, "Sn 5p": 0.21}}, "structure": {"cell": {"a": 6.378}, "sites": [["Zr", "4a", 0, 0, 0], ["Co", "4c", 0.25, 0.25, 0.25], ["Ru", "4d", 0.75, 0.75, 0.75], ["Sn", "4b", 0.5, 0.5, 0.5]], "relaxed_in": "r²SCAN", "starting_structure": "a calculated one from the Open Quantum Materials Database"}, "ground_state": {"method": "r²SCAN", "program": "our DFT code", "energy_above_hull_meV_per_atom": 64, "magnetic_order": "antiferromagnetic"}, "notes_on_the_results": {"notes": ["Within 1.5 eV of the Fermi level the density of states, per eV and atom and averaged over about 0.1 eV, is highest (1.93) at −1.35 eV. It stays above half of that from −2.93 to −0.83 eV, which reaches beyond those 1.5 eV. Within 1.5 eV of the Fermi level it is lowest (0.016) at +0.85 eV."]}, "run_times": {"this_property": ["Our DFT code, r²SCAN single point with density of states (8 atoms, 384 k-points, 2,475-point k-mesh for the density of states, spin-polarised): 38 s on 16 vCPUs (AMD EPYC)."]}}